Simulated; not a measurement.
{"material": "amorphous Si₅₆Zr₂₂Ge₁₃Al₉ oxide", "family": "silicate glasses and oxynitrides", "design": {"base": "Si", "second": "Al", "second_percent": 9, "third": "Ge", "third_percent": 13, "fourth": "Zr", "fourth_percent": 22, "nitrogen": 0}, "nominal_atomic_percent": {"Al": 3.05, "Ge": 4.4, "O": 66.16, "Si": 18.95, "Zr": 7.45}, "method": "One cell of this glass, which learned potentials quenched from the melt and DFT then relaxed. One cell's values scatter about the glass's. Springs kept the hot anions from pairing. So fast a quench leaves more disorder than a real glass has, and the composition may really crystallise or unmix. VASP then calculated the cells in r²SCAN+rVV10 at one k-point, without spin. A cell counts as relaxed if no force is over 0.15 eV/Å. A learned potential proposes how the ions follow a strain or a field, and directions in which it slides are pinned. That can leave one cell's modulus a fifth too high. The moduli are Voigt's averages, an upper bound. Neighbours are counted within 1.32 times the cation's usual distance to its three nearest anions, and their means are over the cations. The mean bond length averages each kind of bond's median. The formation energy is from the elements' crystals and molecules, whose runs had their own cutoff and k-meshes, with no correction. The electrons' responses are plain r²SCAN's. The spectrum is of independent electrons on a finer mesh, with the empty bands raised by HSE06's shift. Tauc's line is fitted where α is 30,000 to 200,000 per cm, and no gap is given where it ends well below the cells' lowest transitions. The index is at 633 nm, from ε∞ in a finite field, with that spectrum's dispersion.", "check_against_measurements": {"summary": "Against measurements on dense films and bulk glasses of oxides and oxynitrides, this method's mean error, and its root-mean-square error in a change, were: density 1% low and 5% (45 cases); Young's modulus 18% low and 21% (29 cases); index 1% high and 3% (34 cases); dielectric constant κ 3% low and 37% (76 cases); Tauc gap 13% low and 23% (31 cases, and 1 with no value). Over amorphous materials of all sorts, they were 1% high and 2% for 50 bond lengths, and 1% high and 13% for 53 coordination numbers. No formation energy or thermal conductivity was compared.", "properties": {"density": {"bar": "met", "least_change_taken_as_resolved": "12%"}, "Young's modulus": {"bar": "missed, with an error in a change of 21% (23% among films), against a bar of 11% and 64% for predicting no change", "least_change_taken_as_resolved": "26%"}, "refractive index": {"bar": "missed, with an error in a change of 4.1% among films, against a bar of 3.5% and 19% for predicting no change", "least_change_taken_as_resolved": "7%"}, "dielectric constant κ": {"bar": "missed, with an error in a change of 37% (45% among films), against a bar of 15% and 90% for predicting no change", "least_change_taken_as_resolved": "45%"}, "Tauc gap": {"bar": "missed, with an error in a change of 23%, against a bar of 9% and 39% for predicting no change", "least_change_taken_as_resolved": "26%"}, "mean bond length": {"bar": "missed, with an error in a change of 2.7% among films, against a bar of 2% and 22% for predicting no change", "least_change_taken_as_resolved": "4%"}, "mean coordination number": {"bar": "missed, with an error in a change of 13% (15% among films), against a bar of 10% and 69% for predicting no change", "least_change_taken_as_resolved": "17%"}}}, "atoms_in_the_cell": {"Al": 2, "Ge": 5, "O": 67, "Si": 19, "Zr": 8}, "density_g_per_cm3": 3.111, "youngs_modulus_gpa": 64.152, "mean_coordination": 4.471, "mean_bond_length_angstrom": 1.783, "formation_energy_ev_per_atom": -2.911, "bulk_modulus_gpa": 43.757, "shear_modulus_gpa": 25.545, "failures": [], "structure_from_the_learned_potential": {"cubic_cell_side_angstrom": 11.412, "positions_angstrom": {"Al": [[9.564, 3.88, 3.396], [0.582, 5.527, 3.345]], "Ge": [[5.718, 6.581, 9.182], [9.401, 7.054, 2.944], [6.199, 2.414, 6.734], [5.45, 10.76, 7.928], [7.054, 10.548, 2.95]], "O": [[0.648, 4.861, 7.115], [5.974, 4.428, 0.853], [1.258, 10.214, 4.85], [10.215, 10.699, 5.573], [0.65, 1.389, 5.066], [5.311, 6.239, 2.702], [5.696, 8.738, 1.342], [3.364, 7.508, 0.801], [2.63, 8.27, 5.979], [8.483, 8.339, 9.596], [8.765, 7.253, 4.609], [0.855, 8.078, 0.615], [3.541, 4.462, 1.748], [4.219, 10.139, 4.876], [1.609, 6.774, 2.759], [9.706, 8.046, 0.251], [11.067, 8.184, 5.731], [1.867, 2.741, 0.657], [4.373, 11.248, 9.196], [10.356, 6.304, 9.715], [2.749, 0.418, 3.464], [7.413, 3.046, 7.827], [5.825, 7.826, 10.373], [5.814, 0.723, 6.926], [1.082, 4.025, 2.714], [3.505, 9.53, 2.469], [9.978, 1.538, 0.255], [7.931, 4.415, 3.351], [6.783, 7.233, 7.895], [9.729, 6.064, 6.67], [0.652, 9.817, 7.406], [7.78, 6.205, 11.411], [5.402, 3.701, 3.336], [10.042, 3.838, 7.705], [9.764, 2.223, 2.975], [8.398, 0.174, 3.528], [9.206, 1.896, 9.27], [6.988, 10.005, 8.352], [1.168, 7.222, 8.21], [7.963, 10.24, 1.419], [5.033, 7.557, 5.415], [10.546, 8.329, 2.655], [5.446, 11.355, 2.884], [4.324, 6.236, 8.213], [10.097, 3.695, 5.098], [10.813, 10.337, 0.846], [11.093, 8.855, 9.576], [8.104, 3.541, 11.102], [9.231, 1.544, 6.647], [6.27, 4.998, 9.718], [2.959, 5.508, 5.643], [3.764, 10.03, 11.375], [6.405, 5.347, 5.155], [10.248, 5.499, 2.74], [8.771, 8.533, 6.961], [2.343, 9.357, 9.326], [1.556, 3.409, 9.34], [11.355, 0.165, 3.048], [4.885, 3.526, 6.789], [6.959, 2.64, 5.152], [4.631, 9.391, 7.262], [7.846, 7.327, 2.266], [6.777, 9.184, 3.996], [10.723, 3.574, 10.476], [0.145, 5.727, 4.999], [1.577, 5.484, 0.484], [2.017, 0.386, 10.238]], "Si": [[8.962, 2.571, 7.812], [10.917, 8.793, 1.119], [3.106, 10.613, 10.025], [6.695, 3.966, 4.263], [1.894, 6.964, 1.184], [4.11, 8.93, 1.089], [7.677, 8.556, 8.161], [9.98, 7.802, 10.051], [9.38, 2.671, 10.684], [4.109, 8.861, 5.835], [3.999, 10.759, 3.405], [1.009, 8.806, 8.625], [2.016, 4.149, 1.415], [0.082, 9.821, 5.891], [1.233, 0.244, 4.068], [9.58, 7.52, 6.015], [10.64, 4.738, 6.232], [7.058, 4.804, 11.137], [5.055, 4.742, 2.136]], "Zr": [[0.159, 4.832, 9.068], [0.975, 2.039, 10.55], [4.703, 5.475, 6.413], [7.32, 8.138, 0.336], [9.723, 0.301, 1.87], [10.05, 1.201, 4.879], [6.467, 7.226, 3.953], [1.518, 6.684, 6.246]]}}, "structure_relaxed_by_dft": {"cubic_cell_side_angstrom": 11.368, "positions_angstrom": {"Al": [[9.543, 3.866, 3.356], [0.596, 5.495, 3.33]], "Ge": [[5.664, 6.587, 9.15], [9.385, 7.041, 2.926], [6.196, 2.421, 6.712], [5.43, 10.735, 7.89], [7.02, 10.509, 2.936]], "O": [[0.655, 4.834, 7.086], [5.919, 4.38, 0.84], [1.268, 10.2, 4.848], [10.174, 10.653, 5.555], [0.608, 1.409, 5.021], [5.258, 6.192, 2.683], [5.692, 8.669, 1.416], [3.373, 7.451, 0.779], [2.604, 8.257, 5.971], [8.438, 8.32, 9.578], [8.743, 7.237, 4.586], [0.867, 8.039, 0.604], [3.496, 4.395, 1.751], [4.193, 10.132, 4.865], [1.633, 6.726, 2.741], [9.673, 7.996, 0.264], [11.042, 8.151, 5.713], [1.824, 2.681, 0.626], [4.348, 11.22, 9.157], [10.286, 6.268, 9.652], [2.725, 0.438, 3.425], [7.388, 3.009, 7.854], [5.782, 7.833, 10.349], [5.783, 0.731, 6.866], [1.038, 3.982, 2.685], [3.472, 9.474, 2.471], [10.014, 1.556, 0.25], [7.913, 4.409, 3.293], [6.749, 7.224, 7.865], [9.688, 6.041, 6.653], [0.657, 9.785, 7.402], [7.728, 6.177, 0.003], [5.385, 3.668, 3.341], [10.01, 3.83, 7.686], [9.722, 2.209, 2.931], [8.366, 0.175, 3.517], [9.248, 1.905, 9.264], [6.974, 9.999, 8.327], [1.168, 7.176, 8.198], [7.934, 10.195, 1.401], [5.0, 7.542, 5.365], [10.516, 8.335, 2.65], [5.414, 11.313, 2.849], [4.27, 6.253, 8.164], [10.035, 3.677, 5.073], [10.777, 10.31, 0.79], [11.05, 8.82, 9.555], [8.042, 3.511, 11.061], [9.197, 1.518, 6.653], [6.213, 4.993, 9.666], [2.942, 5.499, 5.583], [3.808, 9.984, 11.346], [6.41, 5.358, 5.117], [10.227, 5.487, 2.709], [8.758, 8.515, 6.951], [2.365, 9.285, 9.312], [1.482, 3.285, 9.28], [11.304, 0.126, 3.02], [4.891, 3.546, 6.739], [7.001, 2.661, 5.146], [4.636, 9.344, 7.241], [7.825, 7.307, 2.251], [6.77, 9.171, 4.019], [10.674, 3.654, 10.499], [0.132, 5.701, 4.972], [1.566, 5.438, 0.45], [1.99, 0.329, 10.238]], "Si": [[8.947, 2.563, 7.81], [10.889, 8.771, 1.104], [3.115, 10.553, 10.007], [6.696, 3.969, 4.238], [1.902, 6.914, 1.163], [4.113, 8.871, 1.104], [7.649, 8.544, 8.133], [9.932, 7.76, 10.013], [9.366, 2.71, 10.669], [4.086, 8.842, 5.812], [3.968, 10.728, 3.383], [1.018, 8.761, 8.614], [1.978, 4.084, 1.384], [0.094, 9.787, 5.882], [1.217, 0.261, 4.043], [9.548, 7.495, 5.996], [10.591, 4.706, 6.221], [6.998, 4.779, 11.085], [5.01, 4.689, 2.128]], "Zr": [[0.216, 4.822, 9.06], [0.878, 1.937, 10.518], [4.685, 5.492, 6.364], [7.305, 8.118, 0.334], [9.689, 0.302, 1.848], [9.96, 1.192, 4.864], [6.429, 7.216, 3.897], [1.501, 6.66, 6.222]]}}, "run_times": ["melt and quench on the learned potential PET-MAD-S 1.6 (with VASP's single points, to correct its pressure), 6 runs (100 to 101 atoms): 6,429 to 18,368 s each on 4 vCPUs (AMD EPYC).", "r²SCAN+rVV10 relaxation in VASP, 6 runs (100 to 101 atoms): 475 to 1,329 s each on 16 vCPUs (AMD EPYC, Intel Xeon).", "r²SCAN response to a field in VASP, 4 runs (100 to 101 atoms): 973 to 3,204 s each on 16 vCPUs (AMD EPYC).", "r²SCAN response to a field in VASP (again, by damped steps, as the Born charges had missed their sum rule), 2 runs (100 to 101 atoms): 1,821 to 2,164 s each on 16 vCPUs (AMD EPYC, Intel Xeon).", "r²SCAN+rVV10 force constants in VASP, 4 runs (100 to 101 atoms): 945 to 1,862 s each on 16 vCPUs (AMD EPYC, Intel Xeon).", "r²SCAN+rVV10 elastic constants in VASP, 6 runs (100 to 101 atoms): 1,563 to 3,244 s each on 16 vCPUs (AMD EPYC, Intel Xeon).", "HSE06 levels in VASP, 4 runs (100 to 101 atoms): 204 to 349 s each on 16 vCPUs (AMD EPYC, Intel Xeon).", "r²SCAN optical spectrum in VASP, 4 runs (100 to 101 atoms): 603 to 1,096 s each on 16 vCPUs (AMD EPYC, Intel Xeon)."]}